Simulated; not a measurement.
{"formula": "Mg2MnBr6", "space_group": "P-31m", "property": "magnetic ground state among collinear orders", "method": {"name": "r²SCAN+U+rVV10 (U = 1.7 eV on Mn)", "program": "dft", "known_error": "On oxides and halides with a U in our tests, it told rightly whether a magnet has a net moment or is an antiferromagnet in 158 of 184, missed measured ordered moments by 0.3 μB on average, and gave an order to 10 of 11 that really have none. Its competing phases and elements may have used any of our builds. Put on one zero, their energies agreed within 0.13 meV per atom in nine of ten, but about one magnetic run in fifty ended in another state."}, "notes": ["The moments are spins alone, and a site's is that within a sphere whose radius is about 0.4 of its atom's shortest bond.", "In our tests on five chlorides and bromides, the gap in r²SCAN with a U was up to 1.5 eV too narrow."], "caution": "Some of these results are doubtful; see the notes after them.", "values": {"magnetic_order": "antiferromagnetic", "kind_of_order_is_decided_in_this_method": true, "net_moment_μB_per_formula_unit": 0.0, "site_moments_μB": {"Mn": [4.56, -4.56]}, "list_of_orders": [{"order": "the ground state's order (spins opposed in all of the Mn–Mn pairs at 6.26 Å and none at 6.65 Å)", "energy_meV_per_magnetic_atom": -0.5}, {"order": "spins opposed in none of the Mn–Mn pairs at 6.26 Å and 2/3 at 6.65 Å", "energy_meV_per_magnetic_atom": -0.5}, {"order": "spins opposed in all of the Mn–Mn pairs at 6.26 Å and 2/3 at 6.65 Å", "energy_meV_per_magnetic_atom": -0.4}, {"order": "parallel spins", "energy_meV_per_magnetic_atom": 0}]}, "structure": {"cell": {"a": 6.649, "c": 6.258}, "sites": [["Mg", "2c", "1/3", "2/3", 0], ["Mn", "1a", 0, 0, 0], ["Br", "6k", 0.336, 0, 0.2406]], "relaxed_in": "r²SCAN+U+rVV10 (U = 1.7 eV on Mn)", "starting_structure": "a calculated one from the Alexandria database"}, "ground_state": {"method": "r²SCAN+U+rVV10", "program": "dft", "energy_above_hull_meV_per_atom": 0}, "notes_on_the_results": {"notes": ["By their coarse meshes of k-points, the list's energies can be several meV off.", "The lowest orders that were compared lie within 1 meV per magnetic atom of each other, so in this method the crystal would order only below about 10 K, if at all, unless other pairs of spins couple more strongly.", "Spins are opposed in all of the Mn–Mn pairs at 6.26 Å and in none at 6.65 Å. The spins form alternating (001) layers, 6.3 Å apart. With its spins parallel, the net moment is 5.00 μB per formula unit, which counts the spin outside the spheres too.", "This is the lowest state found from eight collinear starts. The list's distances and energies, per Mn, are from rougher runs with fewer k-points, on the structure relaxed from parallel spins. With the full k-points, and relaxed only where that promised a gain, this state lies 0.5 meV per Mn below parallel spins. Relaxing this order promised next to no gain, so its structure is the one to which the parallel start relaxed."]}}